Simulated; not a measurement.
{"formula": "Mg2V3O8", "space_group": "C2/m", "property": "surface energy and band edges", "of": {"face": "(3 1 -1)", "terminations": ["O, with O at 0.25 Å and VO at 0.52 Å beneath it as cut", "O, with O at 0.25 Å and VO at 0.52 Å beneath it as cut"]}, "method": {"name": "r²SCAN+U (U = 1 eV on V) on a slab", "program": "dft", "known_error": "Magnets with a gap are untested, and on ten faces of other crystals ionisation energies were on average 0.8 eV too low in r²SCAN and 0.4 eV off in HSE06, and up to 1.7 and 1.1 too low. No slab in those tests had a U."}, "notes": ["The slab was started in the crystal's magnetic order, and no other was tried at the face.", "The band edges are the crystal's own, and leave out the face's states in the gap, which either side may hold.", "The moments are sizes, for each element's outermost atoms, however deep those lie. Each is within a sphere whose radius is about 0.4 of its atom's shortest bond, so a change in that bond at the face changes the value by that alone.", "The cut breaks 8.3 Mg–O (2.04 to 2.19 Å) and 8.3 V–O (1.98 to 2.11 Å) bonds per nm², for the two new faces together.", "The slab's two sides end in the same planes, but their atoms may lie differently, so its energy and stress are their means, and any pair of numbers has one for each.", "The slab is bare and stoichiometric. A learned potential (PET-OMat) chose its cut and starting positions, from which r²SCAN+U relaxed it, with its middle held. A reconstruction may have been missed.", "The remaining notes are on the crystal's structure and ground state.", "r²SCAN+U can choose the wrong magnetic order, or give one to a crystal that really has none.", "A U can give moments to a compound with one d electron that really has none, as it does the metal SrVO₃, and VO₂, whose ions really pair."], "caution": "Some of these results are doubtful; see the notes after them.", "structure": {"cell": {"a": 10.41, "b": 5.891, "c": 4.78, "beta": 111.38}, "sites": [["Mg", "4i", 0.2724, 0, 0.8414], ["V", "2a", 0, 0, 0], ["V", "4h", 0, 0.2765, 0.5], ["O", "4i", 0.1053, 0, 0.4023], ["O", "4i", 0.3922, 0, 0.5847], ["O", "8j", 0.116, 0.2263, 0.8941]], "relaxed_in": "r²SCAN+U (U = 1 eV on V)", "starting_structure": "a calculated one from the Alexandria database", "slab": {"atoms": 156, "thickness_A": 17.0, "surface_cell": {"a": 9.53, "b": 10.26, "gamma": 79.9}}}, "values": {"mean_surface_energy_J_per_m2": 0.85, "ionisation_energy_eV": [5.55, 5.69], "electron_affinity_eV": [4.69, 4.83], "filled_surface_states_above_valence_top_eV": 0.35, "mean_tensile_surface_stress_averaged_over_directions_N_per_m": 1.4, "outer_atoms_move_out_from_slab_middle_A": [{"O": -0.05}, {"O": -0.03}], "moment_within_spheres_of_topmost_atoms_μB": [{"V": 0.69}, {"V": 0.7}], "their_moment_within_spheres_in_the_crystal_μB": [{"V": 0.72}, {"V": 0.72}]}, "ground_state": {"method": "r²SCAN+U", "program": "dft", "energy_above_hull_meV_per_atom": 51, "magnetic_order": "antiferromagnetic"}, "notes_on_the_results": {"notes": ["A calculation of the band edges in HSE06 failed.", "In the slab's middle, the orbitals that have a U started from the crystal's own filling. Near its faces they went on from a thinner slab's, which had started from that too. The free atoms were slightly shaken. Some or all of the outer V ions ended in another filling than the crystal's. The outer ions' other fillings weren't searched, and one may lie lower.", "The remaining notes are on the crystal's structure and ground state.", "Another structure of this formula, one from the Materials Project in space group P31c, lies 8 meV per atom below the crystal."]}, "run_times": {"this_property": ["The learned potential PET-OMat, first guess at the structure, which DFT may not use (26 atoms): 8 s on 4 vCPUs (Intel Xeon).", "The learned potential PET-OMat, screening and relaxations of candidate slabs, 6 runs: from 12 s (at most 96 atoms) to 11 min (at most 200 atoms, 8 faces) on 16 vCPUs (AMD EPYC), summing to 24 min.", "r²SCAN+U relaxation in a fixed cell, 9 runs (spin-polarised): from 91 s (26 atoms, 126 k-points, 6 steps) to 20 min (156 atoms, 9 k-points, cell with vacuum, 10 steps) on 16 vCPUs (AMD EPYC), summing to 61 min.", "r²SCAN+U single point, 12 runs (spin-polarised): from 17 s (26 atoms, 108 k-points) to 5.1 min (156 atoms, 9 k-points, cell with vacuum) on 16 vCPUs (AMD EPYC), summing to 21 min.", "r²SCAN+U single point with band energies, 5 runs (spin-polarised): from 9 s (26 atoms, 30 k-points, bands at 1 k-point) to 9.4 min (156 atoms, 9 k-points, bands at 14 k-points, cell with vacuum) on 16 vCPUs (AMD EPYC), summing to 22 min.", "HSE06 single point with band energies (26 atoms, 30 k-points, bands at 4 k-points, spin-polarised): 46 s on 16 vCPUs (AMD EPYC).", "HSE06 single point, unfinished (104 atoms, 4 k-points, spin-polarised, cell with vacuum): 5.0 h on 32 vCPUs (AMD EPYC).", "HSE06 single point, with its SCF unconverged (52 atoms, 12 k-points, spin-polarised, cell with vacuum): 10 min on 16 vCPUs (AMD EPYC).", "HSE06 single point, with its SCF unconverged (78 atoms, 8 k-points, spin-polarised, cell with vacuum): 15 min on 32 vCPUs (AMD EPYC).", "HSE06 single point (52 atoms, 12 k-points, spin-polarised, cell with vacuum): 3.3 h on 16 vCPUs (AMD EPYC).", "HSE06 single point (78 atoms, 8 k-points, spin-polarised, cell with vacuum): 3.2 h on 32 vCPUs (AMD EPYC).", "Together these used 359 vCPU-hours.", "These runs were for 3 cuts of its faces together."]}}